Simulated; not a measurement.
{"series": "Permittivity and gap: rock-salt MgO with n times 1 Be for Mg, with its cations in a quasi-random order, as a (111) film at 0% biaxial strain", "what_changes": "the share", "about": "These values are gathered from the members' own records, and the series may have further members that aren't given here. A pair of members is compared in the methods that have both. The methods disagree on it if two put it in opposite orders, each by more than any stated margin, and it's otherwise too close to tell if one is within that margin. Signs are counted likewise. A percentage is null where the mean size is within the margin. Agreement between methods doesn't show that they're right.", "quantities": [{"quantity": "1000 over the static permittivity normal to the film", "methods_and_checks": [{"for": ["n = 0"], "about": "DFT in VASP at 0 K, in small ordered cells, from structures that the learned potential PET-MAD proposed. Each functional has its own relaxations. Of the checks against measurements that bear on such cells, r²SCAN+rVV10 passed 2 and missed 1, as the members' records say. Measured films of about Mg₁₃Be₃O₁₆ have a permittivity of 18 (Lee and others), nearly twice MgO's, which this method misses: r²SCAN+rVV10 gives about 9.6, against MgO's 9.5."}, {"for": ["n = 1 in 16 formula units, Mg₁₅BeO₁₆", "n = 2 in 16 formula units, Mg₁₄Be₂O₁₆", "n = 4 in 16 formula units, Mg₁₂Be₄O₁₆"], "about": "DFT in VASP at 0 K, in small ordered cells, from structures that the learned potential PET-MAD proposed. Each functional has its own relaxations. Of the checks against measurements that bear on such cells, r²SCAN+rVV10 passed 2 and missed 2, as the members' records say. It missed the check of changes with doping and alloying. A doped cell is one arrangement in one shape of cell, either of which can decide the sign of a change. Measured films of about Mg₁₃Be₃O₁₆ have a permittivity of 18 (Lee and others), nearly twice MgO's, which this method misses: r²SCAN+rVV10 gives about 9.6, against MgO's 9.5."}], "members": [{"member": "n = 0", "r²SCAN+rVV10": 105.8, "PBEsol": 98.9, "LDA": 106.2}, {"member": "n = 1 in 16 formula units, Mg₁₅BeO₁₆", "note": "By formal charges, its ions' shifts give a polarisation in µC/cm² of 11.3 in r²SCAN+rVV10, 11 in PBEsol and 10.5 in the LDA.", "r²SCAN+rVV10": 103.4, "PBEsol": 96.9, "LDA": 102.3}, {"member": "n = 2 in 16 formula units, Mg₁₄Be₂O₁₆", "note": "By formal charges, its ions' shifts give a polarisation in µC/cm² of 19.7 in r²SCAN+rVV10, 19.2 in PBEsol and 18.8 in the LDA.", "r²SCAN+rVV10": 105.3, "PBEsol": 99.0, "LDA": 104.4}, {"member": "n = 4 in 16 formula units, Mg₁₂Be₄O₁₆", "note": "As the cell repeats, its added Be atoms form endless rows of sites under 4 Å apart. By formal charges, its ions' shifts give a polarisation in µC/cm² of 51.8 in r²SCAN+rVV10, 50.6 in PBEsol and 49.7 in the LDA. Its own record lists a doubt.", "r²SCAN+rVV10": 110.4, "PBEsol": 104.4, "LDA": 109.5}], "agreement": {"margin": 0.8, "all methods": {"on_each_member's_sign": {"agree": 4, "disagree": 0}, "on_each_pair's_order": {"agree": 5, "disagree": 0, "too_close_to_tell": 1}}, "PBEsol against r²SCAN+rVV10": {"on_each_member's_sign": {"agree": 4, "disagree": 0}, "on_each_pair's_order": {"agree": 5, "disagree": 0, "too_close_to_tell": 1}, "mean_difference": -6.42, "mean_absolute_difference_as_percent_of_the_mean_size": 6.0, "mean_absolute_difference_in_changes_between_members_as_percent_of_their_mean_size": 13.5}, "LDA against r²SCAN+rVV10": {"on_each_member's_sign": {"agree": 4, "disagree": 0}, "on_each_pair's_order": {"agree": 5, "disagree": 0, "too_close_to_tell": 1}, "mean_difference": -0.625, "mean_absolute_difference_as_percent_of_the_mean_size": 0.8, "mean_absolute_difference_in_changes_between_members_as_percent_of_their_mean_size": 20.9}}}, {"quantity": "1000 over the mean static permittivity", "methods_and_checks": [{"for": ["n = 0"], "about": "DFT in VASP at 0 K, in small ordered cells, from structures that the learned potential PET-MAD proposed. Each functional has its own relaxations. Of the checks against measurements that bear on such cells, r²SCAN+rVV10 passed 2 and missed 1, as the members' records say. Measured films of about Mg₁₃Be₃O₁₆ have a permittivity of 18 (Lee and others), nearly twice MgO's, which this method misses: r²SCAN+rVV10 gives about 9.6, against MgO's 9.5."}, {"for": ["n = 1 in 16 formula units, Mg₁₅BeO₁₆", "n = 2 in 16 formula units, Mg₁₄Be₂O₁₆", "n = 4 in 16 formula units, Mg₁₂Be₄O₁₆"], "about": "DFT in VASP at 0 K, in small ordered cells, from structures that the learned potential PET-MAD proposed. Each functional has its own relaxations. Of the checks against measurements that bear on such cells, r²SCAN+rVV10 passed 2 and missed 2, as the members' records say. It missed the check of changes with doping and alloying. A doped cell is one arrangement in one shape of cell, either of which can decide the sign of a change. Measured films of about Mg₁₃Be₃O₁₆ have a permittivity of 18 (Lee and others), nearly twice MgO's, which this method misses: r²SCAN+rVV10 gives about 9.6, against MgO's 9.5."}], "members": [{"member": "n = 0", "r²SCAN+rVV10": 105.8, "PBEsol": 99.0, "LDA": 106.2}, {"member": "n = 1 in 16 formula units, Mg₁₅BeO₁₆", "note": "By formal charges, its ions' shifts give a polarisation in µC/cm² of 11.3 in r²SCAN+rVV10, 11 in PBEsol and 10.5 in the LDA.", "r²SCAN+rVV10": 102.0, "PBEsol": 95.4, "LDA": 100.4}, {"member": "n = 2 in 16 formula units, Mg₁₄Be₂O₁₆", "note": "By formal charges, its ions' shifts give a polarisation in µC/cm² of 19.7 in r²SCAN+rVV10, 19.2 in PBEsol and 18.8 in the LDA.", "r²SCAN+rVV10": 103.0, "PBEsol": 96.7, "LDA": 101.6}, {"member": "n = 4 in 16 formula units, Mg₁₂Be₄O₁₆", "note": "As the cell repeats, its added Be atoms form endless rows of sites under 4 Å apart. By formal charges, its ions' shifts give a polarisation in µC/cm² of 51.8 in r²SCAN+rVV10, 50.6 in PBEsol and 49.7 in the LDA. Its own record lists a doubt.", "r²SCAN+rVV10": 104.1, "PBEsol": 97.8, "LDA": 102.0}], "agreement": {"margin": 0.8, "all methods": {"on_each_member's_sign": {"agree": 4, "disagree": 0}, "on_each_pair's_order": {"agree": 5, "disagree": 0, "too_close_to_tell": 1}}, "PBEsol against r²SCAN+rVV10": {"on_each_member's_sign": {"agree": 4, "disagree": 0}, "on_each_pair's_order": {"agree": 6, "disagree": 0}, "mean_difference": -6.5, "mean_absolute_difference_as_percent_of_the_mean_size": 6.3, "mean_absolute_difference_in_changes_between_members_as_percent_of_their_mean_size": 14.4}, "LDA against r²SCAN+rVV10": {"on_each_member's_sign": {"agree": 4, "disagree": 0}, "on_each_pair's_order": {"agree": 5, "disagree": 0, "too_close_to_tell": 1}, "mean_difference": -1.17, "mean_absolute_difference_as_percent_of_the_mean_size": 1.3, "mean_absolute_difference_in_changes_between_members_as_percent_of_their_mean_size": 61.6}}}, {"quantity": "the permittivity between fields of ±1 MV/cm normal to the film", "methods_and_checks": [{"for": ["n = 0"], "about": "DFT in VASP at 0 K, in small ordered cells, from structures that the learned potential PET-MAD proposed. Each functional has its own relaxations. For such cells it has no check against measurements."}, {"for": ["n = 1 in 16 formula units, Mg₁₅BeO₁₆", "n = 2 in 16 formula units, Mg₁₄Be₂O₁₆", "n = 4 in 16 formula units, Mg₁₂Be₄O₁₆"], "about": "DFT in VASP at 0 K, in small ordered cells, from structures that the learned potential PET-MAD proposed. Each functional has its own relaxations. For such cells it has no check against measurements. A doped cell is one arrangement in one shape of cell, either of which can decide the sign of a change."}], "members": [{"member": "n = 0", "r²SCAN+rVV10": 9.49, "PBEsol": 10.1, "LDA": 9.42}, {"member": "n = 1 in 16 formula units, Mg₁₅BeO₁₆", "r²SCAN+rVV10": 9.67, "PBEsol": 10.3, "LDA": 9.77}, {"member": "n = 2 in 16 formula units, Mg₁₄Be₂O₁₆", "r²SCAN+rVV10": 9.5, "PBEsol": 10.1, "LDA": 9.59}, {"member": "n = 4 in 16 formula units, Mg₁₂Be₄O₁₆", "note": "As the cell repeats, its added Be atoms form endless rows of sites under 4 Å apart. Its own record lists a doubt.", "r²SCAN+rVV10": 9.06, "PBEsol": 9.58, "LDA": 9.14}], "agreement": {"margin": 0.3, "all methods": {"on_each_member's_sign": {"agree": 4, "disagree": 0}, "on_each_pair's_order": {"agree": 2, "disagree": 0, "too_close_to_tell": 4}}, "PBEsol against r²SCAN+rVV10": {"on_each_member's_sign": {"agree": 4, "disagree": 0}, "on_each_pair's_order": {"agree": 3, "disagree": 0, "too_close_to_tell": 3}, "mean_difference": 0.59, "mean_absolute_difference_as_percent_of_the_mean_size": 6.3, "mean_absolute_difference_in_changes_between_members_as_percent_of_their_mean_size": 18.5}, "LDA against r²SCAN+rVV10": {"on_each_member's_sign": {"agree": 4, "disagree": 0}, "on_each_pair's_order": {"agree": 2, "disagree": 0, "too_close_to_tell": 4}, "mean_difference": 0.05, "mean_absolute_difference_as_percent_of_the_mean_size": 0.9, "mean_absolute_difference_in_changes_between_members_as_percent_of_their_mean_size": 28.3}}}, {"quantity": "the gap, in eV", "methods_and_checks": [{"for": ["n = 0"], "about": "DFT in VASP at 0 K, in small ordered cells, from structures that the learned potential PET-MAD proposed. Each functional has its own relaxations, but for the hybrids and any G₀W₀, which are on the r²SCAN+rVV10 structures. Of the checks against measurements that bear on such cells, HSE06 passed 1 and missed none, as the members' records say."}, {"for": ["n = 1 in 16 formula units, Mg₁₅BeO₁₆", "n = 2 in 16 formula units, Mg₁₄Be₂O₁₆", "n = 4 in 16 formula units, Mg₁₂Be₄O₁₆"], "about": "DFT in VASP at 0 K, in small ordered cells, from structures that the learned potential PET-MAD proposed. Each functional has its own relaxations, but for the hybrids and any G₀W₀, which are on the r²SCAN+rVV10 structures. Of the checks against measurements that bear on such cells, HSE06 passed 1 and missed none, as the members' records say. A doped cell is one arrangement in one shape of cell, either of which can decide the sign of a change."}], "members": [{"member": "n = 0", "r²SCAN+rVV10": 5.75, "PBEsol": 4.65, "LDA": 5.05, "HSE06": 6.66, "dielectric-dependent hybrid": 8.11}, {"member": "n = 1 in 16 formula units, Mg₁₅BeO₁₆", "r²SCAN+rVV10": 5.59, "PBEsol": 4.53, "LDA": 4.93, "HSE06": 6.52, "dielectric-dependent hybrid": 7.93}, {"member": "n = 2 in 16 formula units, Mg₁₄Be₂O₁₆", "r²SCAN+rVV10": 5.5, "PBEsol": 4.46, "LDA": 4.85, "HSE06": 6.44, "dielectric-dependent hybrid": 7.84}, {"member": "n = 4 in 16 formula units, Mg₁₂Be₄O₁₆", "note": "As the cell repeats, its added Be atoms form endless rows of sites under 4 Å apart. Its own record lists a doubt.", "r²SCAN+rVV10": 5.51, "PBEsol": 4.5, "LDA": 4.85, "HSE06": 6.49, "dielectric-dependent hybrid": 7.9}], "agreement": {"margin": 0.02, "all methods": {"on_each_member's_sign": {"agree": 4, "disagree": 0}, "on_each_pair's_order": {"agree": 5, "disagree": 0, "too_close_to_tell": 1}}, "PBEsol against r²SCAN+rVV10": {"on_each_member's_sign": {"agree": 4, "disagree": 0}, "on_each_pair's_order": {"agree": 5, "disagree": 0, "too_close_to_tell": 1}, "mean_difference": -1.05, "mean_absolute_difference_as_percent_of_the_mean_size": 18.8, "mean_absolute_difference_in_changes_between_members_as_percent_of_their_mean_size": 34.9}, "LDA against r²SCAN+rVV10": {"on_each_member's_sign": {"agree": 4, "disagree": 0}, "on_each_pair's_order": {"agree": 5, "disagree": 0, "too_close_to_tell": 1}, "mean_difference": -0.668, "mean_absolute_difference_as_percent_of_the_mean_size": 11.9, "mean_absolute_difference_in_changes_between_members_as_percent_of_their_mean_size": 18.1}, "HSE06 against r²SCAN+rVV10": {"on_each_member's_sign": {"agree": 4, "disagree": 0}, "on_each_pair's_order": {"agree": 5, "disagree": 0, "too_close_to_tell": 1}, "mean_difference": 0.94, "mean_absolute_difference_as_percent_of_the_mean_size": 16.8, "mean_absolute_difference_in_changes_between_members_as_percent_of_their_mean_size": 26.5}, "dielectric-dependent hybrid against r²SCAN+rVV10": {"on_each_member's_sign": {"agree": 4, "disagree": 0}, "on_each_pair's_order": {"agree": 5, "disagree": 0, "too_close_to_tell": 1}, "mean_difference": 2.36, "mean_absolute_difference_as_percent_of_the_mean_size": 42.2, "mean_absolute_difference_in_changes_between_members_as_percent_of_their_mean_size": 20.5}}}]}